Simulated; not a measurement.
{"formula": "Mg2IrP", "space_group": "Amm2", "property": "plasma frequency and Fermi velocity", "method": {"name": "r²SCAN", "program": "The DFT code and BoltzTraP2 26.3.1", "known_error": "In our tests on 28 metals, its plasma frequencies missed the measured ones by 13% in the median and were mostly too high, most of all in the magnets Fe and FeSn, at 1.7 and 2.6 times the measured."}, "notes": ["BoltzTraP2 interpolated the bands from 484 irreducible k-points. The sums over the Fermi surface are at 300 K, without spin–orbit coupling. The plasma frequency is Drude's, unscreened. All electrons are taken to have one mean free path λ, which isn't calculated. Correlations that make electrons heavier are left out."], "values": {"plasma_frequency_eV": 4.68, "rms_fermi_velocity_1e5_m_per_s": 6.12, "resistivity_times_mean_free_path_1e-16_ohm_m2": 15.5, "lowest_plasma_frequency_eV": 3.94, "highest_plasma_frequency_eV": 5.7, "resistivity_times_mean_free_path_along_best_axis_1e-16_ohm_m2": 11.7, "resistivity_times_mean_free_path_along_worst_axis_1e-16_ohm_m2": 22.0}, "structure": {"cell": {"a": 3.492, "b": 4.057, "c": 9.791}, "sites": [["Mg", "2a", 0, 0, 0], ["Mg", "2b", 0.5, 0, 0.2992], ["Ir", "2a", 0, 0, 0.717], ["P", "2b", 0.5, 0, 0.5723]], "relaxed_in": "r²SCAN", "starting_structure": "a calculated one from the Alexandria database"}, "ground_state": {"method": "r²SCAN", "program": "dft", "energy_above_hull_meV_per_atom": 104, "magnetic_order": "none"}, "notes_on_the_results": {"notes": ["The plasma frequency is 5.70 eV along a, 4.20 along c and 3.94 along b, with a root mean square of 4.68. On their own k-mesh, these sums have 0.39 states per eV and atom at the Fermi level.", "The resistivity times λ is 11.7 × 10⁻¹⁶ Ω m² along a, 16.0 along b and 22.0 along c, with a harmonic mean of 15.5."]}, "run_times": {"this_property": ["r²SCAN single point with band energies, 3 runs (4 atoms, 648 k-points): from 15 s (bands at 180 k-points) to 17 s (bands at 320 k-points) on 4 vCPUs (AMD EPYC), summing to 49 s.", "BoltzTraP2, band interpolation and Boltzmann transport, 2 runs (4 atoms, 3 bands): 8 s (180 irreducible k-points) and 8 s (484 irreducible k-points) on 4 vCPUs (Intel Xeon).", "Together these used 4.3 vCPU-minutes."]}}